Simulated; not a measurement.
{"formula": "FeWCl5", "space_group": "C2/c", "property": "a calculation that gave no result", "of": {"calculation": "magnetocrystalline anisotropy", "settings": {"functional": "r2SCAN", "self-consistent": false}}, "method": {"name": "magnetocrystalline anisotropy, for the crystal as relaxed in r²SCAN+U+rVV10 (U = 2.5 eV on Fe and 3 eV on W)", "program": "dft"}, "notes": ["The remaining notes are on the crystal's structure and ground state.", "The magnetic orders were compared without spin–orbit coupling, which is strong on W, and can change which is lowest.", "r²SCAN+U+rVV10 can choose the wrong magnetic order, or give one to a crystal that really has none."], "caution": "The crystal's structure or ground state is in some doubt; see the notes after the results.", "structure": {"cell": {"a": 6.289, "b": 17.773, "c": 11.828, "beta": 99.97}, "sites": [["Fe", "4e", 0, 0.0437, 0.25], ["Fe", "4e", 0, 0.6577, 0.25], ["W", "4e", 0, 0.2532, 0.25], ["W", "4e", 0, 0.448, 0.25], ["Cl", "8f", 0.1182, 0.3506, 0.1265], ["Cl", "8f", 0.1392, 0.0459, 0.6305], ["Cl", "8f", 0.1229, 0.4502, 0.6324], ["Cl", "8f", 0.1225, 0.1514, 0.1319], ["Cl", "8f", 0.1388, 0.2527, 0.6312]], "relaxed_in": "r²SCAN+U+rVV10 (U = 2.5 eV on Fe and 3 eV on W)", "starting_structure": "a measured one from the Crystallography Open Database"}, "ground_state": {"method": "r²SCAN+U+rVV10", "program": "dft", "energy_above_hull_meV_per_atom": 13, "magnetic_order": "ferrimagnetic"}, "notes_on_the_results": {"notes": ["The anisotropy is not settled, since the spins' response to spin–orbit coupling comes out unstable. An unstable response may be the method's fault, or the calculated collinear order may be no minimum.", "The remaining notes are on the crystal's structure and ground state.", "Its cell's b ends 6% longer than in the measured structure from which it began, which is beyond the usual error.", "Its opposed Fe and W moments are equal, as in an antiferromagnet, and it counts as ferrimagnetic only because no symmetry relates their sites.", "A U works against bonds between atoms of Mo or W, and favours moments in their place. In this crystal, atoms of Mo or W have moments, and their polyhedra share edges or faces. Not all such neighbours really bond. But if these do, their moments, their couplings and the gap may be false, and a form with shorter bonds may be more stable.", "The gap in r²SCAN+U+rVV10 may be too narrow, but a U on Mo or W can also open a gap in a crystal that is really a metal."]}, "run_times": {"this_calculation": ["r²SCAN single point with force-theorem magnetic anisotropy, stopped by an error, 3 runs (28 atoms, 20 k-points, spin-polarised): 1.7 to 4.6 min each on 16 vCPUs (AMD EPYC), summing to 10 min."]}}